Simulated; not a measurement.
{"formula": "Y3Fe5O12", "space_group": "Ia-3d", "property": "the band gap in LAK, TASK, mTASK or HLE17, semilocal stand-ins for a hybrid", "method": {"name": "a meta-GGA made for gaps, starting from the crystal as relaxed in r²SCAN+U (U = 2.5 eV on Fe)", "program": "VASP 6.6.1", "settings": {"functional": "LAK"}, "run_in": "LAK", "in_general": "Each meta-GGA is self-consistent on the ground state's structure and magnetic order, without spin–orbit coupling. Against measured gaps, our mean signed errors for s–p semiconductors and for insulators over 4.5 eV were: TASK +0.1 and −0.5 eV, mTASK +0.4 and +0.5, LAK −0.2 and −2.4, HLE17 −0.3 and −1.7, and r²SCAN −0.6 and −2.5. All were low for oxides with empty d shells, and TASK averaged −0.7 in oxides and fluorides. VASP gives the levels, and our own scripts find the band edges. Any check in GPAW calls Libxc through a wrapper of our own for LAK and HLE17, and makes some of its PAW files afresh."}, "values": {"band_gap_in_LAK_in_eV": 1.92, "excess_of_the_least_direct_gap_over_the_band_gap_in_LAK_in_eV": 0.11}, "structure": {"cell": {"a": 12.394}, "sites": [["Y", "24c", 0.125, 0, 0.25], ["Fe", "16a", 0, 0, 0], ["Fe", "24d", 0.375, 0, 0.25], ["O", "96h", 0.0268, 0.0568, 0.6507]], "relaxed_in": "r²SCAN+U (U = 2.5 eV on Fe)", "starting_structure": "a measured one from the Crystallography Open Database"}, "notes_on_the_results": {"notes": ["Band gap in LAK, by VASP, on the structure and in the magnetic order that r²SCAN+U gave: 1.92 eV, from the top of the valence bands at Γ in the majority spin to the bottom of the conduction bands at Γ in the other. The least direct gap within one spin is 2.03 eV, at Γ.", "Band gap in r²SCAN+U itself, by our DFT code in the ground state: 2.24 eV, from the top of the valence bands at Γ in the majority spin to the bottom of the conduction bands at Γ in the other.", "Moments within atomic spheres in LAK: Fe 3.66 to 3.93 μB (r²SCAN+U has 3.71 to 3.98)."]}, "run_times": {"this_calculation": ["VASP, LAK ground state and band-edge search, including its r²SCAN start (80 atoms, 3×3×3 k-mesh, spin-polarised): 3.6 h on 60 vCPUs (AMD EPYC)."]}}